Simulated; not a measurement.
{"formula": "CsNa2LiH4", "space_group": "Cmcm", "property": "spin–orbit splittings at the band edges", "method": {"name": "r²SCAN with spin–orbit coupling", "program": "dft", "known_error": "In our tests on 11 semiconductors with no atom heavier than tellurium, r²SCAN's split-off energies were typically 5% under the measured ones (in Carrier and Wei, arXiv:cond-mat/0403409), while its gaps are usually too narrow, and its spin splittings have had only one test against measurement (Sakano et al., arXiv:1205.3005)."}, "notes": ["The bands, and so the gap, were made self-consistent with spin–orbit coupling, with no atom moved.", "The crystal has an inversion, which with time reversal keeps every level twofold, so no band's spins are split.", "Coordinates of k are in the reciprocal axes of the conventional cell.", "The remaining notes are on the crystal's structure and ground state.", "The gap in r²SCAN is typically 20 to 30% too narrow, by our tests."], "structure": {"cell": {"a": 3.624, "b": 12.467, "c": 11.895}, "sites": [["Cs", "4c", 0, 0.0972, 0.25], ["Na", "8f", 0, 0.3618, 0.0457], ["Li", "4c", 0, 0.8257, 0.25], ["H", "4a", 0, 0, 0], ["H", "4c", 0, 0.3914, 0.25], ["H", "8f", 0, 0.2513, 0.6154]], "relaxed_in": "r²SCAN", "starting_structure": "a calculated one from the Alexandria database"}, "values": {"r²SCAN_gap_without_the_coupling_eV": 3.62, "r²SCAN_gap_with_the_coupling_eV": 3.62, "valence_top_at": "Γ", "conduction_bottom_at": "zone-boundary point k = (0.5, 0.5, 0)", "valence_spin_splitting_meV": 0, "valence_spin_splitting_coefficient_α_eV_Å": 0, "conduction_spin_splitting_meV": 0, "conduction_spin_splitting_coefficient_α_eV_Å": 0}, "ground_state": {"method": "r²SCAN", "program": "dft", "energy_above_hull_meV_per_atom": 36, "magnetic_order": "none"}, "notes_on_the_results": {"notes": ["Without the coupling, neither edge is a threefold level that lies clear of the other bands, so no split-off energy is given."]}, "run_times": {"this_property": ["r²SCAN+SOC single point with band energies (16 atoms, 48 k-points, with a search for the band edges over many further k-points): 9 s on 16 vCPUs (Intel Xeon)."]}}